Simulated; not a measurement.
{"formula": "Mg3ZnO4", "space_group": "Pmmm", "property": "refractive index and optical absorption", "method": {"name": "r²SCAN by independent particles, moved to HSE06's gap, without excitons, local fields, phonons or spin–orbit coupling", "program": "dft", "known_error": "In our tests on 54 crystals with direct gaps over 1.2 eV, it missed the refractive index measured below the gap by 3% on average, while Abbe numbers were about a quarter too high, and absorption near the edge was often only half the measured."}, "notes": ["The remaining notes are on the crystal's structure and ground state.", "The gap in r²SCAN is typically 20 to 30% too narrow, by our tests."], "structure": {"cell": {"a": 2.988, "b": 4.219, "c": 5.968}, "sites": [["Mg", "1a", 0, 0, 0], ["Mg", "2t", 0.5, 0.5, 0.2501], ["Zn", "1c", 0, 0, 0.5], ["O", "1e", 0, 0.5, 0], ["O", "1g", 0, 0.5, 0.5], ["O", "2s", 0.5, 0, 0.2447]], "relaxed_in": "r²SCAN", "starting_structure": "a calculated one from the Alexandria database"}, "values": {"refractive_index_at_long_wavelengths": 1.77, "electronic_permittivity": 3.13, "refractive_index_at_589_nm": 1.79, "refractive_index_at_589_nm_by_polarisation": {"along a": 1.79, "along b": 1.8, "along c": 1.79}, "birefringence_at_long_wavelengths": 0.013, "birefringence_at_589_nm": 0.014, "abbe_number": 55, "onset_of_direct_absorption_at_1_per_μm_eV": 5.69, "onset_above_band_gap_eV": 0.8, "onset_of_direct_absorption_at_10_per_μm_eV": 6.15, "direct_absorption_at_589_nm_per_μm": 0, "efficiency_of_an_ideal_solar_cell_0.5_μm_thick_by_direct_absorption_percent": 0.0}, "ground_state": {"method": "r²SCAN", "program": "dft", "energy_above_hull_meV_per_atom": 23, "magnetic_order": "none"}, "notes_on_the_results": {"notes": ["Every transition is moved up by 1.11 eV, which makes the least direct gap 5.41 eV, as in HSE06. The band gap in HSE06 is 4.88 eV, and without phonons nothing is absorbed between the two.", "The transition across r²SCAN's least direct gap, at Γ, is forbidden or nearly so: its Kane energy 2|p|²/m is under 0.01 eV. The first transition at that point whose mean Kane energy is 1 eV or more lies 0.29 eV higher.", "The polarisations' onsets lie close together: their spread, from where one reaches 1 per μm to where all do, is 0.02 eV.", "Up to 12 eV, the mean ε₂, smoothed, has peaks of 2.7 at 9.3 eV and 2.8 at 10.3 eV.", "The onsets share the error of HSE06's gap. In our tests on crystals other than halides to which it gave 4 to 6 eV, HSE06 missed 14 measured band gaps by 0.4 eV on average, nearly always too narrow, and 28 edges of absorption by as much, either way."]}, "run_times": {"this_property": ["HSE06 single point with band energies (8 atoms, 108 k-points, bands at 7 k-points): 12 s on 16 vCPUs (AMD EPYC).", "r²SCAN single point with independent-particle optics, 2 runs (8 atoms, 210 k-points): 7 s (1 k-point for the optics, 13 empty bands) and 81 s (20 empty bands) on 4 vCPUs (AMD EPYC).", "Together these used 9.1 vCPU-minutes."]}}